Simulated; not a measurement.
{"formula": "BaPt2O6", "space_group": "P-31m", "property": "phonon spectrum", "method": {"name": "harmonic phonons by finite displacements in r²SCAN", "program": "The DFT code for the forces and phonopy 4.13 for the interpolation, with our own scripts for the force constants and sums", "known_error": "In our tests on crystals that r²SCAN makes magnetic metals, the highest optical frequency at Γ, without any longitudinal shift, was typically 4% from the measured one and at worst 19% (12 crystals), but it gave a stable ferromagnet (hcp Co) a large imaginary mode in two programs."}, "notes": ["The force constants are from frozen waves at 4 distinct wavevectors, on a superlattice that is at least 10 Å across. The softest waves were calculated again with more k-points.", "The electrons are smeared by 0.15 eV, which weakens any anomaly that comes from the Fermi surface.", "The sums over the modes are given whether or not the crystal survives to each temperature, and leave out anharmonicity, thermal expansion, the electrons' part and the spins' part.", "The k-points can move a metal's low modes far: in our tests a denser mesh raised one by half in one metal, and made a large imaginary one real in another.", "The spectrum is that of this magnetic state, and weak moments that the real metal lacks could hide an instability.", "An instability that the Fermi surface causes between the calculated wavevectors could be missed, as could a weak one to a uniform strain.", "The Debye temperature is that of a Debye spectrum with the same mean frequency, and can lie far from the usual one, which rests on the sound waves.", "The dispersion's lines are in the reciprocal axes of the conventional cell, and run from Γ up to the wave that doubles the primitive cell. A point with * is interpolated, which is least sure for the lowest branches, and can make a real mode imaginary.", "The values leave out spin–orbit coupling.", "The remaining notes are on the crystal's structure and ground state.", "Without a U, r²SCAN can turn an insulating oxide or halide with moments into a metal.", "The magnetic orders were compared without spin–orbit coupling, which is strong on Pt, and can change which is lowest.", "r²SCAN can give a metal moments that are too large, or that the real one lacks, and can choose the wrong order."], "caution": "Some of these results are doubtful; see the notes after them.", "values": {"has_imaginary_modes": false, "highest_frequency_cm-1": 654, "optical_frequencies_at_gamma_cm-1": [85, 85, 103, 172, 226, 227, 227, 262, 262, 280, 280, 296, 507, 507, 537, 538, 538, 568, 582, 582, 594, 594, 598, 654], "frequencies_at_zone_boundary_cm-1": {"L": [32, 62, 77, 91, 96, 106, 157, 176, 212, 215, 230, 254, 262, 321, 322, 501, 512, 526, 544, 572, 575, 583, 584, 592, 601, 609, 610], "A": [44, 44, 72, 74, 74, 113, 174, 224, 224, 235, 259, 259, 287, 287, 288, 522, 522, 537, 537, 538, 567, 583, 583, 584, 584, 610, 652], "M": [47, 57, 84, 85, 94, 100, 158, 171, 210, 218, 231, 253, 267, 320, 323, 501, 508, 530, 541, 554, 568, 583, 584, 593, 597, 611, 631]}, "dispersion_cm-1": {"(ζ, 0, 0)": {"ζ = 0": [0, 0, 0, 85, 85, 103, 172, 226, 227, 227, 262, 262, 280, 280, 296, 507, 507, 537, 538, 538, 568, 582, 582, 594, 594, 598, 654], "ζ = 1/4*": [12, 46, 76, 81, 98, 100, 144, 204, 210, 229, 244, 261, 273, 304, 312, 510, 515, 527, 532, 544, 579, 580, 585, 586, 600, 601, 645], "ζ = 1/2": [47, 57, 84, 85, 94, 100, 158, 171, 210, 218, 231, 253, 267, 320, 323, 501, 508, 530, 541, 554, 568, 583, 584, 593, 597, 611, 631]}, "(ζ, ζ, 0)": {"ζ = 0": [0, 0, 0, 85, 85, 103, 172, 226, 227, 227, 262, 262, 280, 280, 296, 507, 507, 537, 538, 538, 568, 582, 582, 594, 594, 598, 654], "ζ = 1/3*": [63, 63, 87, 87, 95, 100, 164, 164, 178, 227, 249, 249, 287, 287, 336, 480, 526, 526, 545, 561, 561, 578, 590, 590, 611, 611, 622], "ζ = 1/2": [47, 57, 84, 85, 94, 100, 158, 171, 210, 218, 231, 253, 267, 320, 323, 501, 508, 530, 541, 554, 568, 583, 584, 593, 597, 611, 631]}, "(0, 0, ζ)": {"ζ = 0": [0, 0, 0, 85, 85, 103, 172, 226, 227, 227, 262, 262, 280, 280, 296, 507, 507, 537, 538, 538, 568, 582, 582, 594, 594, 598, 654], "ζ = 1/4*": [29, 29, 51, 81, 81, 108, 173, 225, 225, 230, 260, 260, 284, 284, 292, 514, 514, 538, 538, 538, 568, 583, 583, 590, 590, 604, 653], "ζ = 1/2": [44, 44, 72, 74, 74, 113, 174, 224, 224, 235, 259, 259, 287, 287, 288, 522, 522, 537, 537, 538, 567, 583, 583, 584, 584, 610, 652]}}, "density_of_states": {"bin_width_cm-1": 40, "percent_of_modes": [2, 10, 10, 4, 4, 10, 9, 5, 2, 0, 0, 0, 6, 12, 18, 8, 1]}, "mean_frequency_cm-1": 349, "mean_frequency_by_element_cm-1": {"Ba": 86, "Pt": 194, "O": 445}, "debye_temperature_of_the_mean_frequency_K": 670, "widest_gap_cm-1": 144, "branch_groups": [{"branches": 15, "range_cm-1": [0, 336], "kinetic_energy_percent": {"O": 44, "Pt": 36, "Ba": 20}}, {"branches": 12, "range_cm-1": [480, 654], "kinetic_energy_percent": {"O": 95}}], "zero_point_energy_meV_per_atom": 65.0, "vibrational_free_energy_meV_per_atom": {"50 K": 64, "100 K": 62, "200 K": 50, "298 K": 31, "600 K": -63, "1000 K": -244}, "vibrational_entropy_J_per_K_mol_atoms": {"50 K": 2.7, "100 K": 7.1, "200 K": 15.2, "298 K": 22.1, "600 K": 37.0, "1000 K": 49.2}, "isochoric_heat_capacity_J_per_K_mol_atoms": {"50 K": 4.4, "100 K": 8.7, "200 K": 15.1, "298 K": 19.0, "600 K": 23.1, "1000 K": 24.3}, "isochoric_specific_heat_at_298_K_J_per_g_K": 0.275, "mean_on_site_force_constant_N_per_m": {"Ba": 68, "Pt": 682, "O": 214}, "rms_displacement_along_one_axis_at_298_K_Å": {"Ba": 0.102, "Pt": 0.079, "O": 0.106}, "rms_displacement_along_one_axis_at_0_K_Å": {"Ba": 0.04, "Pt": 0.029, "O": 0.058}, "rms_displacement_by_axis_at_298_K_Å": {"Ba": {"c": 0.086, "perpendicular to c": 0.109}, "Pt": {"c": 0.094, "perpendicular to c": 0.07}, "O": {"c": 0.117, "perpendicular to c": 0.101}}}, "structure": {"cell": {"a": 5.273, "c": 5.731}, "sites": [["Ba", "1a", 0, 0, 0], ["Pt", "2d", "1/3", "2/3", 0.5], ["O", "6k", 0.3779, 0, 0.3107]], "relaxed_in": "r²SCAN", "starting_structure": "a calculated one from the Open Quantum Materials Database"}, "ground_state": {"method": "r²SCAN", "program": "dft", "energy_above_hull_meV_per_atom": 45, "magnetic_order": "antiferromagnetic"}, "notes_on_the_results": {"notes": ["The zone's boundary is listed only where a wave doubles the cell. The softest mode there has 52% of its kinetic energy on Pt, 31% on Ba and 17% on O, and moves the atoms mostly perpendicular to c.", "It's calculated as a metal, without LO–TO splitting, so if the real crystal has a gap, the top of each band of modes may be too low.", "The forces are those of its calculated antiferromagnetic order at 0 K.", "The remaining notes are on the crystal's structure and ground state.", "The Pt ions lie on a symmetry axis and, by a rough count from the net moment, may have their d level partly filled, and no run started from a Jahn–Teller distortion that alternates from ion to ion. So r²SCAN could have missed a gap that needs such a distortion, or an order of the orbitals or charges.", "Spin–orbit coupling takes the ground state's density of states at the Fermi level from 0.08 to 0.40 per eV per atom."]}, "run_times": {"this_property": ["r²SCAN single point, 38 runs (spin-polarised): from 16 s (18 atoms, 256 k-points) to 2.6 min (36 atoms, 300 k-points) on 16 vCPUs (AMD EPYC), summing to 44 min.", "phonopy, phonon spectrum and thermal properties from given force constants (9 atoms): 1 s on 4 vCPUs (AMD EPYC).", "phonopy, phonon density of states from given force constants (9 atoms): 1 s on 4 vCPUs (AMD EPYC).", "phonopy, phonon dispersion from given force constants (9 atoms): 1 s on 4 vCPUs (AMD EPYC).", "Together these used 12 vCPU-hours."]}}